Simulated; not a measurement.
{"formula": "CeNpN3", "space_group": "Pnma", "property": "band gap", "method": {"name": "HSE06, without phonons or spin–orbit coupling", "program": "dft", "known_error": "We have no test on such magnets, and in our tests on four magnetic dioxides of actinides HSE06 missed the measured gap by 0.3 eV on average."}, "notes": ["HSE06 with spin–orbit coupling isn't set up here for magnets.", "Spin–orbit coupling, which is left out, splits a partly filled f shell, and may change this gap markedly.", "The remaining notes are on the crystal's structure and ground state.", "r²SCAN leaves the 4f electron of trivalent Ce at the Fermi level, which can make an insulator a metal. A partly filled 4f shell has several states in r²SCAN, and a calculation can end in one that is up to 0.1 eV per atom above the lowest.", "A partly filled 5f shell has several states in r²SCAN, and a calculation can end in one that is up to 0.1 eV per atom above the lowest, with another gap and another ranking of the magnetic orders. In our tests, r²SCAN's volumes for metals with moments on uranium, plutonium or americium ran from 6% too small to 15% too large.", "The ground state's moments on neptunium are the spins alone, without the orbital moments that spin–orbit coupling brings. The real moments on neptunium, and their order, may be quite different, and in many such metals they vanish.", "DFT can miss strong correlation in the 5f bands of neptunium, so the real states at the Fermi level may be quite different.", "r²SCAN can give a metal moments that are too large, or that the real one lacks, and can choose the wrong order."], "structure": {"cell": {"a": 5.984, "b": 8.354, "c": 5.826}, "sites": [["Ce", "4c", 0.0489, 0.25, 0.4905], ["Np", "4a", 0, 0, 0], ["N", "4c", 0.4659, 0.25, 0.6061], ["N", "8d", 0.1913, 0.5538, 0.715]], "relaxed_in": "r²SCAN", "starting_structure": "a calculated one from the Alexandria database"}, "values": {"band_gap_eV": 0.63, "gap_type": "direct", "valence_top_at": "Γ", "conduction_bottom_at": "Γ", "least_direct_gap_eV": 0.63, "band_gap_with_spin_orbit_eV": null}, "ground_state": {"method": "r²SCAN", "program": "dft", "energy_above_hull_meV_per_atom": 7, "band_gap_eV": 0.0, "band_gap_with_spin_orbit_eV": 0.0, "magnetic_order": "ferromagnetic"}, "notes_on_the_results": {"notes": ["Both edges belong to the majority spin.", "The structure was relaxed as a metal's, since r²SCAN leaves it no gap.", "The remaining notes are on the crystal's structure and ground state.", "Spin–orbit coupling takes the ground state's density of states at the Fermi level from 0.46 to 0.58 per eV per atom."]}, "run_times": {"this_property": ["HSE06 single point with band energies, 2 runs (20 atoms, 64 k-points, spin-polarised): 30 min (bands at 5 k-points) and 31 min (bands at 6 k-points) on 16 vCPUs (Intel Xeon).", "HSE06 single point with band energies (20 atoms, 64 k-points, bands at 6 k-points, spin-polarised): 13 min on 32 vCPUs (Intel Xeon).", "PBEsol+U single point, 2 runs (20 atoms, 8 k-points, spin-polarised): 41 to 44 s each on 4 vCPUs (Intel Xeon).", "PBEsol+U search for the lowest filling of the orbitals (20 atoms, 8 k-points, spin-polarised, light settings): 2.5 min on 4 vCPUs (Intel Xeon).", "Together these used 24 vCPU-hours."]}}